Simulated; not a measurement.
{"formula": "Li7FeN4", "space_group": "P2_1/m", "property": "relaxed structure and formation energy", "method": {"name": "r²SCAN", "program": "dft", "known_error": "On magnetic metals in our tests, it missed measured formation enthalpies by 0.08 eV per atom and volumes by 2% on average. Its competing phases and elements may have used any of our builds. Put on one zero, their energies agreed within 0.13 meV per atom in nine of ten, but about one magnetic run in fifty ended in another state."}, "notes": ["A learned potential took the relaxation's first steps, and DFT finished it. No distortion of lower symmetry was looked for, except any that an order of spins or orbitals brings, so the crystal may be unstable against one.", "The hull is built from a list of measured and predicted phases of these elements, in the same method. Most of those were relaxed by a learned potential and then loosely by DFT, which in a few left the potential's cell as it was.", "In our tests the cohesive energies of 22 transition metals missed by 0.4 eV per atom on average, and a compound carries its elements' errors in proportion.", "The states at the Fermi level are averaged over about 0.1 eV.", "A label such as Li1 counts that element's sites, in the structure's order.", "The formation energy is relative to bcc Li, ferromagnetic bcc Fe and N₂ molecules.", "r²SCAN can give a metal moments that are too large, or that the real one lacks, and can choose the wrong order."], "caution": "Some of these results are doubtful; see the notes after them.", "values": {"formation_energy_eV_per_atom": -0.517, "energy_above_hull_meV_per_atom": 0, "cohesive_energy_eV_per_atom": 3.42, "band_gap_eV": 0.0, "states_at_fermi_level_per_eV_per_atom": 0.17, "unenhanced_sommerfeld_coefficient_mJ_per_K2_per_mol_of_atoms": 0.41, "density_g_per_cm3": 2.48, "volume_Å3_per_atom": 8.95, "magnetic_order": "ferromagnetic", "kind_of_order_is_decided_in_this_method": true, "net_moment_μB_per_formula_unit": 3.0, "dimensions_of_bonding": 3, "is_polar": false, "nearest_neighbours_Å": {"Fe–N": 1.77, "Li–N": 2.0}, "neighbours": {"Li1": "4 N (2 at 2.07, 1 at 2.11 and 1 at 2.12 Å), 4 Li at 2.27 Å and 2 Fe at 2.36 and 2.41 Å [LiN₄ tetrahedron, angles 93 to 117°]", "Li2 and Li3": "4 N at 2.04 to 2.34 Å [LiN₄ tetrahedron, uneven bonds, angles 105 to 125°]", "Li4": "4 N (1 at 2.03, 1 at 2.05 and 2 at 2.09 Å), 4 Li (2 at 2.27 and 2 at 2.28 Å) and 2 Fe at 2.36 and 2.41 Å [LiN₄ tetrahedron, angles 92 to 117°]", "Li5": "4 N (2 at 2.04, 1 at 2.15 and 1 at 2.50 Å) and 6 Li at 2.31 to 2.44 Å [LiN₄ tetrahedron, uneven bonds, angles 103 to 122°]", "Li6": "4 N (1 at 2.05, 1 at 2.16 and 2 at 2.22 Å) [LiN₄ tetrahedron, angles 106 to 120°]", "Li7, Li8, Li9 and Li10": "4 N at 2.00 to 2.18 Å [LiN₄, with angles of 90 to 120°]", "Fe1": "4 N (3 at 1.86 and 1 at 1.89 Å) and 2 Li at 2.36 Å [FeN₄ tetrahedron, angles 106 to 117°]", "Fe2": "4 N (1 at 1.77, 1 at 1.78 and 2 at 1.80 Å) [FeN₄ tetrahedron]", "N1, N2, N4, N5 and N6": "1 Fe at 1.77 to 1.89 Å and 7 Li at 2.00 to 2.34 Å [NFeLi₇ cube]", "N3": "1 Fe at 1.78 Å and 7 Li (6 at 2.03 to 2.16 and 1 at 2.50 Å) [distorted NFeLi₇ cube]"}, "lowest_mixture_of_other_formulas": [{"formula": "Li6FeN4", "space_group": "P4_2/nmc", "share_of_atoms": 0.611, "formation_energy_eV_per_atom": -0.508, "structure_is_from": "the Materials Project"}, {"formula": "Li3N", "space_group": "P6/mmm", "share_of_atoms": 0.222, "formation_energy_eV_per_atom": -0.446, "structure_is_from": "the Materials Project"}, {"formula": "Li3FeN2", "space_group": "Ibam", "share_of_atoms": 0.167, "formation_energy_eV_per_atom": -0.563, "structure_is_from": "the Materials Project"}], "energy_above_that_mixture_meV_per_atom": -14}, "structure": {"cell": {"a": 8.216, "b": 6.704, "c": 8.268, "beta": 109.34}, "sites": [["Li", "2e", 0.0011, 0.25, 0.2535], ["Li", "2e", 0.0418, 0.25, 0.7829], ["Li", "2e", 0.2954, 0.25, 0.0405], ["Li", "2e", 0.4981, 0.25, 0.7459], ["Li", "2e", 0.5333, 0.25, 0.3031], ["Li", "2e", 0.7873, 0.25, 0.5367], ["Li", "4f", 0.1194, 0.5137, 0.6251], ["Li", "4f", 0.1226, 0.0155, 0.1308], ["Li", "4f", 0.3803, 0.0041, 0.863], ["Li", "4f", 0.3815, 0.5088, 0.3713], ["Fe", "2e", 0.2494, 0.25, 0.4997], ["Fe", "2e", 0.7508, 0.25, 0.9991], ["N", "2e", 0.0292, 0.25, 0.5173], ["N", "2e", 0.2642, 0.25, 0.2758], ["N", "2e", 0.5355, 0.25, 0.0014], ["N", "2e", 0.7581, 0.25, 0.7872], ["N", "4f", 0.1472, 0.5258, 0.8963], ["N", "4f", 0.3536, 0.0153, 0.6026]], "relaxed_in": "r²SCAN", "before_relaxation": {"source": "a guess, made by putting other elements into another crystal's structure, and relaxing or resizing it with learned potentials", "space_group": "P4_2/nmc", "origin_choice": 2, "cell": {"a": 6.701, "c": 4.807}, "sites": [["Li", "2a", 0.75, 0.25, 0.75], ["Li", "4d", 0.25, 0.25, 0.1524], ["Li", "8f", 0.0109, 0.9891, 0.25], ["Fe", "2b", 0.75, 0.25, 0.25], ["N", "8g", 0.25, 0.5224, 0.9546]]}}, "notes_on_the_results": {"notes": ["The crystal's relaxation began in space group P4_2/nmc with 24 atoms in the primitive cell, and didn't keep that symmetry.", "Through its 4 N, each Li shares edges with 4 to 6 Li and 0 to 2 Fe, and corners with 12 to 16 Li (Li–N–Li 95 to 179°) and 0 to 4 Fe. Through its 4 N, each Fe shares edges with 6 Li, and corners with 16 Li.", "Another structure of this formula, one built by analogy with a form of Li₇VN₄, in space group P4_2/nmc, lies 1 meV per atom above the crystal, which counts as a tie, and has nearly the same volume.", "Its Fermi level lies about 0.4 eV above a gap of about 0.3 eV, with 4 electrons between them for every 48 atoms.", "Without a U, r²SCAN may turn an insulating nitride with moments into a metal: in our tests HSE06 opened a gap of over 0.3 eV in 12 of 40 such metals."]}, "run_times": {"relaxation_and_ground_state": ["The learned potential PET-OMat, first guess at the structure, which DFT may not use (24 atoms): 12 s on 4 vCPUs (AMD EPYC).", "r²SCAN single point, 2 runs (24 atoms): 9 s (144 k-points, light settings) and 13 s (48 k-points, spin-polarised) on 4 vCPUs.", "r²SCAN single point, 27 runs (spin-polarised): from 5 s (24 atoms, 160 k-points, light settings) to 99 s (96 atoms, 128 k-points) on 16 vCPUs, summing to 12 min.", "r²SCAN relaxation, 8 runs (spin-polarised): from 14 s (24 atoms, 180 k-points, 7 steps) to 3.1 min (96 atoms, 50 k-points, 18 steps) on 16 vCPUs, summing to 15 min.", "r²SCAN single point with band energies, 2 runs (48 atoms, 216 k-points, spin-polarised): 56 s (bands at 5 k-points) and 95 s (bands at 186 k-points) on 16 vCPUs (AMD EPYC).", "Together these used 7.8 vCPU-hours."]}}